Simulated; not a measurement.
{"formula": "ScNi2Al3", "space_group": "P6/mmm", "property": "optical response and colour of a metal", "method": {"name": "r²SCAN", "program": "dft", "known_error": "In our tests on 21 metals, its reflectance near 633 nm missed the measured one by 4 percentage points in the median, but by 19 to 28 in copper, TiN and AuAl₂, and in an earlier test by 38 in VN."}, "notes": ["The spectrum is that of independent particles, without local fields or spin–orbit coupling. The free electrons' damping isn't calculated, but taken as 0.1 eV. The transitions between bands are smeared by 0.1 eV, and their lifetimes, which would smooth peaks and dips, are left out.", "A reflectance is a flat surface's at normal incidence, and the colour is that of its mirror reflection in daylight. They and ε are means over polarisations. The film is free-standing and has that mean ε, and the sunlight is AM1.5G. The sphere is far smaller than the wavelength, and a value for a range is a mean over photon energy. The dip is the lowest clear local minimum from 390 to 750 nm, and its place is only rough.", "The lowest plasmon is taken as the first energy at which ε₁ rises through zero with an ε₂ under 2, or under 5 if that zero is sharp. The strongest peak of energy loss can lie far higher. Over 8 eV ε₁ often grazes zero, so the plasmon can be many eV wide, and another zero could have counted. Its energy hasn't been tested against measurement."], "structure": {"cell": {"a": 8.73, "c": 4.028}, "sites": [["Sc", "1a", 0, 0, 0], ["Sc", "2d", "1/3", "2/3", 0.5], ["Ni", "6l", 0.1786, 0.3572, 0], ["Al", "3f", 0.5, 0, 0], ["Al", "6k", 0.3005, 0, 0.5]], "relaxed_in": "r²SCAN", "starting_structure": "a guess, made by putting other elements into another crystal's structure, and relaxing or resizing it with learned potentials"}, "values": {"unscreened_plasma_energy_of_free_electrons_eV": 3.9, "least_unscreened_plasma_energy_over_polarisations_eV": 3.5, "polarisation_of_plasmon_and_onset": "along c", "lowest_plasmon_eV": 15.98, "interband_onset_eV": null, "reflectance_percent": {"450 nm": 40, "550 nm": 46, "633 nm": 45, "650 nm": 45}, "permittivity_at_633_nm": {"ε1": 0.58, "ε2": 12}, "dip_in_reflectance": {"wavelength_nm": 420, "reflectance_percent": 38}, "interband_ε2": {"0.5 eV": 93, "0.75 eV": 53, "1 eV": 34, "1.25 eV": 20, "1.5 eV": 13, "2 eV": 13, "3 eV": 11, "5 eV": 8.9}, "colour_CIELAB": {"L*": 74, "a*": -4, "b*": 6, "C*": 8}, "sunlight_absorbed_by_an_opaque_piece_percent": 41, "daylight_through_a_10_nm_film_percent": 33, "width_of_hyperbolic_range_eV": 0.0, "absorption_of_a_small_sphere_in_water_um2_per_um3": {"400 to 700 nm": 19, "700 to 1350 nm": 7.3}, "mean_interband_ε2_from_800_to_2500_nm": 38}, "ground_state": {"method": "r²SCAN", "program": "dft", "energy_above_hull_meV_per_atom": 31, "magnetic_order": "none"}, "notes_on_the_results": {"notes": ["The free electrons' plasma energy is 3.90 eV (3.5 across c and 4.6 along c). The plasmon is given for light polarised along c, where the crystal conducts best. That polarisation's ε₁ first rises through zero at 1.86 eV, but with an ε₂ of 9.7 that is too damped to count as a plasmon. The lowest zero that is sharp, or has little loss, is the plasmon at 15.98 eV.", "Up to 8 eV, the mean ε₂ of the transitions between bands has local peaks of 14 at 2.3 eV and 15 at 3.3 eV. For light polarised along c, the ε₂ of the transitions between bands is already over 1 at 0.3 eV, the lowest energy that is looked at, so no onset is given. A clear window, in which it stays under 1 just above the plasmon, is looked for only where the plasmon lies under 5 eV.", "At 633 nm, by axis, ε is −0.25 + 13i across c and 2.3 + 11i along c. Depending on the polarisation, it reflects 47% across c and 41% along c, a contrast of 6 points.", "Between 0.5 and 5 eV, a small sphere of it in water absorbs with its most prominent peak at 2.56 eV, where its cross-section for each volume is 23 μm² per μm³ and ε is −0.72 + 10i for the polarisation that absorbs most. By 5 eV that cross-section has risen further, to 60. The sphere's plasmon needs ε₁ near −3.5 and a small ε₂.", "From 3.30 eV to 4.25 eV, ε₁ is negative for one polarisation and positive for another, and that is the widest of several such stretches. But to count as hyperbolic it has to be larger in size than ε₂ in both, and no such range is 0.05 eV wide. Within that stretch it comes nearest at 3.51 eV, where ε is 2.2 + 13i across c and −3.1 + 17i along c."]}, "run_times": {"this_property": ["r²SCAN single point with independent-particle optics (18 atoms, 275 k-points, 213 bands, k·p interpolation between the k-points): 2.1 min on 4 vCPUs (AMD EPYC)."]}}